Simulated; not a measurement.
{"formula": "Sr4Mn3O10", "space_group": "Cmce", "property": "band gap", "method": {"name": "HSE06, without phonons or spin–orbit coupling", "program": "dft", "known_error": "In our tests on 44 magnetic insulators of 3d metals, HSE06 missed the measured gap, mostly an edge of absorption, by 0.7 eV on average, and was usually too wide."}, "notes": ["Excitations within a partly filled d shell can absorb light far below this gap.", "Coordinates of k are in the reciprocal axes of the conventional cell.", "The remaining notes are on the crystal's structure and ground state.", "r²SCAN+U can choose the wrong magnetic order, or give one to a crystal that really has none."], "caution": "The crystal's structure or ground state is in some doubt; see the notes after the results.", "values": {"band_gap_eV": 3.79, "gap_type": "direct", "valence_top_at": "Γ", "conduction_bottom_at": "Γ", "least_direct_gap_eV": 3.79, "sizes_of_the_largest_moments_within_atomic_spheres_μB": {"Mn": 2.56}}, "structure": {"cell": {"a": 5.477, "b": 12.416, "c": 12.588}, "sites": [["Sr", "8f", 0, 0.0319, 0.358], ["Sr", "8f", 0, 0.2389, 0.1144], ["Mn", "4a", 0, 0, 0], ["Mn", "8f", 0, 0.1297, 0.8477], ["O", "8e", 0.25, 0.3825, 0.25], ["O", "8f", 0, 0.0364, 0.1461], ["O", "8f", 0, 0.2258, 0.3457], ["O", "16g", 0.2285, 0.1087, 0.9634]], "relaxed_in": "r²SCAN+U (U = 1.7 eV on Mn)", "starting_structure": "a measured one from the Crystallography Open Database"}, "ground_state": {"method": "r²SCAN+U", "program": "dft", "energy_above_hull_meV_per_atom": 4, "band_gap_eV": 2.57, "magnetic_order": "antiferromagnetic"}, "notes_on_the_results": {"notes": ["The conduction bands are as low at a point near k = (0.17, 0, 0.5), to within 0.01 eV.", "The remaining notes are on the crystal's structure and ground state.", "In rougher runs, whose k-points may differ, another magnetic order has nearly the lowest one's energy, and a gap in r²SCAN+U that is about 0.5 eV narrower."]}, "run_times": {"this_property": ["HSE06 single point with band energies (34 atoms, 24 k-points, bands at 1 k-point, spin-polarised): 1.9 min on 16 vCPUs (AMD EPYC)."]}}